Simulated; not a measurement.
{"formula": "KPb2Cl5", "space_group": "Pbam", "property": "the elastic constants, and the bulk, shear and Young's moduli", "method": {"name": "small strains, starting from the crystal as relaxed in revPBE", "program": "our DFT code", "run_in": "revPBE", "as_run": ["Our DFT code strained the relaxed crystal, in revPBE."], "by_quantity": ["bulk modulus: revPBE, Hill's mean"], "in_general": "The cell is strained slightly along each independent direction, its atoms are relaxed, and the elastic constants are read from the stresses, in the ground state's own method and magnetic order. The moduli are Hill's means for a dense polycrystal at 0 K. They say how a perfect crystal gives at first, and nothing of when it yields or breaks. Our DFT code, VASP or ABINIT gives the forces and stresses, and our own scripts fit the constants to them. Outside our DFT code they also relax the atoms, and they correct VASP's stress for its cutoff."}, "notes": ["Our DFT code strained the relaxed crystal, in revPBE."], "caution": "Some of these results are doubtful; see the notes after them.", "structure": {"cell": {"a": 10.193, "b": 12.774, "c": 8.919}, "sites": [["K", "4g", 0.1147, 0.3274, 0], ["Pb", "4e", 0, 0, 0.2374], ["Pb", "4h", 0.078, 0.6601, 0.5], ["Cl", "4f", 0, 0.5, 0.284], ["Cl", "4g", 0.1703, 0.0604, 0], ["Cl", "4h", 0.1623, 0.1017, 0.5], ["Cl", "8i", 0.1227, 0.7938, 0.2334]], "relaxed_in": "revPBE", "starting_structure": "a measured one from the Crystallography Open Database"}, "values": {"bulk_modulus_in_GPa": 7, "shear_modulus_in_GPa": 4, "Young's_modulus_in_GPa": 11}, "notes_on_the_results": {"notes": ["Elastic constants in GPa (atoms relaxed under strains of about 1%, x along a and y in the plane of a and b): C₁₁ = 6.1, C₁₂ = 3.8, C₁₃ = 6.4, C₂₂ = 20.8, C₂₃ = 7.3, C₃₃ = 19.4, C₄₄ = 4.2, C₅₅ = 5.0, C₆₆ = 4.5.", "A polycrystal, by Hill's mean: bulk modulus 7.4 GPa, shear modulus 4.2 GPa, Young's modulus 10.6 GPa, Poisson's ratio 0.26. The crystal is so anisotropic that the mean is only a rough guide, since Reuss's and Voigt's bounds put the bulk modulus between 5.8 and 9.0 GPa."]}, "run_times": {"this_calculation": ["Our DFT code, revPBE relaxation in a fixed cell for the elastic constants, 9 runs (32 atoms, 24 k-points): from 19 s (1 step) to 3.2 min (8 steps) on 16 vCPUs, summing to 20 min."]}}